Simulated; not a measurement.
{"material": "amorphous Y₂O₃", "defect": "interstitial O", "method": "These results are calculated by density functional theory, in the hybrid HSE06 unless a key names another functional. The film is modelled by 6 periodic cells, with no surface, which were chosen from 12 for a low energy and a wide gap. First the learned potential PET-MAD-S 1.6 quenched them from the melt at about 600 K/ps, with springs to keep hot anions from pairing. r²SCAN then aged each by keeping whichever of over 100 local disturbances lowered it, and r²SCAN+rVV10 relaxed it to zero stress. Plain r²SCAN then relaxed its atoms once more. Each site is a random hollow of a cell. The film only relaxes about the defect, and isn't melted or annealed with it. The search can move the defect by a bond or more, and to another place at each charge. Our plane-wave PAW DFT code relaxed each charge at fixed volume and spin, first in r²SCAN (500 eV) from distorted starts and from the neighbouring charges' structures, and then in HSE06 (450 eV) from the best of those, at the k-point (¼, ¼, ¼), with Γ too for the band edges. Spin–orbit coupling and zero-point motion are left out. Charged cells have Kumagai and Oba's correction, and vertical levels that of Gake et al., both in our own code, with the film's dielectric constants from perturbation theory in r²SCAN, at Γ in one to three of its cells.", "known_error": "In our tests, mostly on vacancies, H and main-group guests in oxides and nitrides, a site's thermodynamic level in HSE06 moved by 0.05 eV in VASP at the same structures (root mean square), by 0.2 in a cell four times as large, and by 0.2 with 60% more starts, which moved a mean of six sites by 0.1. Most hardly moved, and a few by 1 eV or more. Those starts moved HSE06's vertical levels by 0.4 eV, and formation energies in both HSE06 and r²SCAN by 0.2, apart from two sites in Si₃N₄. Where we compared them, HSE06's gaps of such cells lay from about 1.5 eV under measured ones (SiO₂ and AlN) to about 1 over (Nb₂O₅), so whether a level near an edge is in a real film's gap isn't settled.", "check_against_measurements": "In HSE06, eleven vertical levels in amorphous oxides were 0.9 eV from measured absorption, photoemission and detrapping energies (root mean square), which misses our bar of 0.6, though an absorption also has the attraction that these leave out. The error in a change was 1.2 eV, against 2.1 for predicting none. HSE06's thermodynamic levels in two silicate glasses failed against redox potentials in melts: under 80% of pairs were in order, and changes were worse than predicting none. A melt compensates each charge and these cells don't, and the errors follow the defect's charge, by about 1 eV for each unit.", "definitions": "A level is the Fermi level at which two relaxed charges are equal in energy, whatever barrier lies between them. A vertical level keeps the atoms of its first charge, and has no attraction between electron and hole. Each method's edges are its own highest filled and lowest empty levels of the same cell with nothing added. They can be tail states, and they and the film's own traps can lie on the miscoordinated atoms that a fast quench leaves. U is the level at which a charge gains an electron less that at which it loses one. It is given only at sites where every carrier is on or beside the defect, so its mean needn't be the difference of the mean levels. A carrier counts as spread if under about half of it lies in a sphere of 15 atoms' volume. So small a cell can't hold a shallow, hydrogen-like state. A state with no unpaired electron is spin-restricted. Each method has its own state of each charge, which is the lowest that it found, except that one with a spread carrier has to be 0.7 eV lower to count, and one with a carrier trapped elsewhere 0.5 eV. Charges that weren't tried can be lower, as the film itself can trap further carriers. A bond is any contact within 0.45 Å of the covalent radii's sum that no third atom bridges at over 80°. Formation energies have the Fermi level at the method's own valence edge, and exchange atoms with O₂ molecules. They leave out what the glass itself gained, where undoing the defect shows a gain. An atom's spin or share is that in its Voronoi cell.", "charges_tried": ["+1", "0", "−1", "−2"], "site": "3 of 6", "place_angstrom": [1.25, 0.33, 10.69], "the_host_cells_atoms_by_number_of_bonds_in_r2scan": {"O": {"3": 8, "4": 50, "5": 5}, "Y": {"5": 8, "6": 29, "7": 5}}, "structure_before_relaxing_made_from_the_r2scan_host": {"lattice_angstrom": [[11.461, 0.265, 0.094], [0.265, 11.883, 0.125], [0.094, 0.125, 11.383]], "positions_angstrom": {"O1": [6.71, 1.31, 3.44], "O2": [4.58, 6.41, 10.09], "O3": [4.72, 5.18, 1.33], "O4": [3.62, 2.58, 8.12], "O5": [1.41, 2.02, 0.9], "O6": [9.84, 6.15, 3.15], "O7": [6.94, 0.76, 10.71], "O8": [3.59, 11.79, 5.67], "O9": [6.37, 10.37, 5.08], "O10": [2.15, 11.18, 8.25], "O11": [0.48, 10.54, 5.51], "O12": [2.15, 4.86, 11.24], "O13": [4.15, 1.92, 2.2], "O14": [1.6, 4.61, 2.91], "O15": [4.21, 11.12, 2.87], "O16": [2.88, 2.6, 5.21], "O17": [5.67, 2.54, 5.7], "O18": [8.7, 9.06, 3.64], "O19": [7.42, 6.36, 9.62], "O20": [11.04, 9.71, 8.73], "O21": [11.28, 8.02, 6.42], "O22": [7.31, 3.06, 0.83], "O23": [10.63, 5.05, 0.71], "O24": [3.86, 7.91, 2.62], "O25": [1.41, 9.98, 10.68], "O26": [9.98, 2.4, 0.68], "O27": [8.78, 3.75, 6.61], "O28": [8.49, 0.6, 5.7], "O29": [8.32, 6.71, 6.5], "O30": [1.1, 4.23, 8.65], "O31": [-0.27, 1.74, 9.38], "O32": [0.36, 8.18, 3.08], "O33": [2.91, 9.12, 5.62], "O34": [4.68, 5.31, 4.42], "O35": [1.42, 7.47, 0.61], "O36": [7.16, 11.08, 1.8], "O37": [1.02, 0.93, 3.74], "O38": [6.87, 3.22, 9.31], "O39": [7.2, 8.75, 0.53], "O40": [5.21, 5.1, 7.82], "O41": [10.17, 2.69, 3.69], "O42": [10.24, 11.42, 3.48], "O43": [10.7, 6.84, 9.01], "O44": [4.76, 9.11, 8.6], "O45": [5.89, 11.78, 7.91], "O46": [9.0, 0.25, 9.08], "O47": [8.81, 9.64, 6.3], "O48": [10.35, 11.24, 0.39], "O49": [10.15, 7.96, 0.41], "O50": [6.57, 7.58, 3.22], "O51": [7.8, 4.4, 3.88], "O52": [0.31, 1.78, 6.39], "O53": [4.58, 9.03, 11.45], "O54": [4.51, 3.21, 10.85], "O55": [9.44, 4.22, 9.52], "O56": [1.48, 11.01, 1.97], "O57": [2.05, 7.65, 8.48], "O58": [11.37, 4.82, 5.98], "O59": [4.24, 12.1, 10.81], "O60": [2.87, 5.96, 6.44], "O61": [7.75, 5.72, 1.06], "O62": [5.25, 7.91, 6.1], "O63": [7.92, 9.5, 9.15], "Y64": [11.04, 1.03, 2.0], "Y65": [9.46, 8.31, 7.87], "Y66": [5.46, 9.4, 2.04], "Y67": [8.03, 11.24, 3.84], "Y68": [7.23, 8.31, 5.23], "Y69": [8.01, 11.31, 7.62], "Y70": [7.66, 2.53, 5.04], "Y71": [4.81, 10.2, 6.58], "Y72": [10.77, 3.45, 7.81], "Y73": [10.59, 9.27, 4.7], "Y74": [9.08, 3.98, 2.0], "Y75": [9.42, 5.37, 5.15], "Y76": [1.3, 9.39, 7.14], "Y77": [3.5, 6.97, 0.63], "Y78": [10.61, 0.78, 5.13], "Y79": [6.14, 5.49, 2.93], "Y80": [0.55, 7.94, 10.06], "Y81": [7.42, 4.87, 7.98], "Y82": [0.34, 3.37, 10.84], "Y83": [11.73, 9.68, 1.36], "Y84": [3.05, 3.69, 1.46], "Y85": [4.22, 4.07, 6.13], "Y86": [2.85, 0.4, 1.17], "Y87": [11.43, 11.69, 9.73], "Y88": [4.18, 7.09, 7.9], "Y89": [8.35, 10.78, 11.15], "Y90": [3.31, 4.37, 9.44], "Y91": [0.86, 6.01, 7.26], "Y92": [8.53, 7.68, 1.98], "Y93": [6.23, 4.71, 11.03], "Y94": [2.33, 1.22, 7.0], "Y95": [0.31, 6.13, 2.0], "Y96": [6.3, 8.26, 10.08], "Y97": [3.45, 10.3, 9.93], "Y98": [6.14, 1.29, 1.32], "Y99": [5.28, 1.55, 9.31], "Y100": [0.92, 3.1, 4.39], "Y101": [3.65, 7.23, 4.65], "Y102": [4.55, 1.22, 4.29], "Y103": [9.39, 6.13, 10.63], "Y104": [8.68, 2.21, 10.31], "Y105": [2.3, 10.75, 4.1], "O106": [1.25, 0.33, 10.69]}}, "gap_in_hse06_ev": 5.29, "gap_in_r2scan_ev": 4.3, "levels": [{"charges": "+1/0", "above_valence_edge_in_hse06_ev": 0.56, "below_conduction_edge_in_hse06_ev": 4.74, "above_valence_edge_in_r2scan_ev": 0.06}, {"charges": "0/−1", "above_valence_edge_in_hse06_ev": 2.48, "below_conduction_edge_in_hse06_ev": 2.81, "above_valence_edge_in_r2scan_ev": 1.29}, {"charges": "−1/−2", "above_valence_edge_in_hse06_ev": 1.48, "below_conduction_edge_in_hse06_ev": 3.82, "above_valence_edge_in_r2scan_ev": 0.75}, {"charges": "0/−2", "above_valence_edge_in_hse06_ev": 1.98, "below_conduction_edge_in_hse06_ev": 3.31, "above_valence_edge_in_r2scan_ev": 1.02}], "vertical_levels": [{"from_charge": "+1", "to_charge": "0", "above_valence_edge_in_hse06_ev": 2.36, "below_conduction_edge_in_hse06_ev": 2.93}, {"from_charge": "−1", "to_charge": "−2", "above_valence_edge_in_hse06_ev": 3.5, "below_conduction_edge_in_hse06_ev": 1.8}], "u_by_charge_in_hse06_ev": {"0": 1.93, "−1": -1.01}, "states_in_hse06": [{"charge": "+1", "unpaired_electrons": 1, "carriers": "on or beside the defect", "lowest_of_the_charges_tried_at_fermi_levels": "below 0.56 eV", "formation_energy_in_hse06_ev": -0.41, "formation_energy_in_r2scan_ev": -0.16, "correction_included_in_hse06_ev": 0.18, "bonds_of_the_added_O": "Y at 2.22, Y at 2.23, Y at 2.28, Y at 2.48 Å", "O_atoms_that_moved_over_1.2_angstrom_and_may_have_moved_the_defect": 1, "new_bonds_between_anions": ["O5–O37 at 1.34 Å"], "atoms_with_most_spin": [{"atom": "O37", "spin": 0.54, "from_the_added_atom_angstrom": 3.7, "bonds": "O at 1.34, Y at 2.44, Y at 2.77, Y at 2.91 Å"}, {"atom": "O5", "spin": 0.29, "from_the_added_atom_angstrom": 2.8, "bonds": "O at 1.34, Y at 2.48, Y at 2.50, Y at 2.64, Y at 2.76 Å"}, {"atom": "O16", "spin": 0.11, "from_the_added_atom_angstrom": 5.6, "bonds": "Y at 2.23, Y at 2.25, Y at 2.34, Y at 2.51 Å"}], "other_minima": [{"uncorrected_energy_over_this_in_hse06_ev": -0.33, "unpaired_electrons": 1, "carriers": "some trapped elsewhere in the film"}, {"uncorrected_energy_over_this_in_hse06_ev": -0.16, "unpaired_electrons": 1, "carriers": "some trapped elsewhere in the film"}, {"uncorrected_energy_over_this_in_hse06_ev": 1.12, "unpaired_electrons": 3, "carriers": "some trapped elsewhere in the film"}], "unpaired_electrons_tried_in_either_method": [1, 3], "starts": {"HSE06": 4, "r²SCAN": 28}, "largest_force_ev_per_angstrom": 0.02, "relaxed_positions_of_atoms_that_moved_over_0.15_angstrom": {"O2": [4.26, 6.05, 9.94], "O5": [1.31, 1.97, 2.56], "O6": [9.95, 6.05, 3.06], "O8": [3.57, 11.63, 5.68], "O10": [2.15, 11.29, 8.41], "O11": [0.68, 10.7, 5.52], "O12": [1.97, 4.28, 11.77], "O14": [1.61, 5.04, 3.25], "O15": [4.2, 10.99, 2.81], "O16": [2.78, 2.53, 5.08], "O17": [5.56, 2.41, 5.64], "O18": [9.01, 9.07, 3.58], "O20": [11.2, 9.79, 8.81], "O21": [11.42, 8.15, 6.47], "O23": [10.45, 4.79, 0.59], "O24": [4.05, 7.64, 2.63], "O25": [1.57, 9.88, 10.87], "O26": [9.78, 2.23, 0.68], "O28": [8.49, 0.74, 5.79], "O29": [8.53, 6.82, 6.45], "O30": [0.96, 4.25, 8.85], "O31": [-0.61, 1.77, 9.22], "O32": [1.07, 8.4, 3.45], "O33": [3.05, 8.78, 5.73], "O34": [4.27, 5.02, 4.02], "O35": [1.54, 7.27, 0.62], "O37": [1.36, 1.17, 3.63], "O38": [6.78, 3.22, 9.17], "O39": [7.36, 8.7, 0.42], "O40": [5.39, 5.26, 7.3], "O41": [10.17, 2.83, 3.93], "O42": [10.25, 11.54, 3.61], "O44": [4.6, 9.09, 8.68], "O46": [9.05, 0.13, 9.25], "O47": [8.98, 9.8, 6.26], "O48": [10.42, 10.95, 0.53], "O49": [10.39, 7.72, 0.58], "O50": [6.74, 7.74, 3.24], "O51": [7.62, 4.5, 3.85], "O53": [4.72, 8.96, 11.44], "O54": [4.58, 3.07, 10.86], "O55": [9.27, 4.29, 9.41], "O56": [1.43, 10.96, 2.23], "O58": [11.28, 4.96, 6.08], "O59": [4.36, 12.07, 11.02], "O60": [2.76, 5.84, 6.33], "O62": [5.75, 8.11, 6.54], "Y64": [10.83, 0.7, 1.73], "Y65": [9.59, 8.42, 7.83], "Y68": [7.38, 8.42, 5.26], "Y71": [4.95, 10.15, 6.68], "Y73": [10.77, 9.39, 4.77], "Y74": [8.88, 3.93, 1.97], "Y76": [1.44, 9.46, 7.22], "Y77": [3.63, 6.97, 0.52], "Y79": [5.99, 5.76, 2.96], "Y82": [0.19, 3.06, 10.83], "Y83": [11.99, 9.47, 1.49], "Y84": [3.26, 3.88, 2.15], "Y87": [11.58, 11.78, 9.92], "Y88": [4.17, 7.06, 7.66], "Y90": [3.09, 4.18, 9.76], "Y95": [0.27, 5.78, 1.64], "Y96": [6.39, 8.35, 9.94], "Y98": [6.03, 1.24, 1.21], "Y100": [0.78, 3.35, 4.55], "Y101": [2.77, 6.85, 4.25], "Y102": [4.6, 1.01, 4.26], "Y104": [8.57, 2.22, 10.2], "Y105": [2.5, 10.29, 4.12], "O106": [0.99, 1.06, 11.39]}}, {"charge": "0", "unpaired_electrons": 0, "carriers": "on or beside the defect", "lowest_of_the_charges_tried_at_fermi_levels": "above 0.56 eV and below 1.98 eV", "formation_energy_in_hse06_ev": 0.15, "formation_energy_in_r2scan_ev": -0.1, "bonds_of_the_added_O": "O at 1.46, Y at 2.27, Y at 2.51 Å", "O_atoms_that_moved_over_1.2_angstrom_and_may_have_moved_the_defect": 1, "new_bonds_between_anions": ["O31–O106 at 1.46 Å"], "other_minima": [{"uncorrected_energy_over_this_in_hse06_ev": 0.11, "unpaired_electrons": 0}, {"uncorrected_energy_over_this_in_hse06_ev": 1.54, "unpaired_electrons": 2}], "unpaired_electrons_tried_in_either_method": [0, 2], "starts": {"HSE06": 4, "r²SCAN": 37}, "largest_force_ev_per_angstrom": 0.004, "relaxed_positions_of_atoms_that_moved_over_0.15_angstrom": {"O10": [2.7, 10.91, 7.98], "O44": [4.89, 9.04, 8.64], "O48": [10.32, 11.09, 0.4], "O55": [9.56, 4.12, 9.55], "Y87": [11.34, 11.61, 9.82], "O106": [1.09, 1.16, 9.26]}}, {"charge": "−1", "unpaired_electrons": 1, "carriers": "on or beside the defect", "formation_energy_in_hse06_ev": 2.63, "formation_energy_in_r2scan_ev": 1.19, "correction_included_in_hse06_ev": 0.01, "bonds_of_the_added_O": "Y at 2.21, Y at 2.23, Y at 2.35, Y at 2.39 Å", "O_atoms_that_moved_over_1.2_angstrom_and_may_have_moved_the_defect": 1, "atoms_with_most_spin": [{"atom": "O5", "spin": 0.51, "from_the_added_atom_angstrom": 2.7, "bonds": "Y at 2.37, Y at 2.45, Y at 2.47, Y at 2.49, Y at 2.91 Å"}, {"atom": "O37", "spin": 0.46, "from_the_added_atom_angstrom": 3.9, "bonds": "Y at 2.29, Y at 2.31, Y at 2.39, Y at 2.55 Å"}], "other_minima": [{"uncorrected_energy_over_this_in_hse06_ev": 0.24, "unpaired_electrons": 1}, {"uncorrected_energy_over_this_in_hse06_ev": 2.41, "unpaired_electrons": 1, "carriers": "some trapped elsewhere in the film"}], "unpaired_electrons_tried_in_either_method": [1], "starts": {"HSE06": 3, "r²SCAN": 27}, "largest_force_ev_per_angstrom": 0.01, "relaxed_positions_of_atoms_that_moved_over_0.15_angstrom": {"O2": [4.31, 6.14, 9.93], "O5": [1.27, 2.35, 2.16], "O6": [9.93, 6.05, 3.04], "O10": [2.16, 11.29, 8.39], "O11": [0.59, 10.62, 5.62], "O12": [2.01, 4.47, 11.65], "O14": [1.6, 5.1, 3.23], "O18": [8.96, 9.02, 3.59], "O21": [11.41, 8.1, 6.47], "O23": [10.46, 4.76, 0.58], "O24": [4.01, 7.67, 2.61], "O25": [1.54, 9.83, 10.79], "O26": [9.83, 2.2, 0.72], "O29": [8.53, 6.77, 6.43], "O30": [0.99, 4.23, 8.81], "O31": [-0.63, 1.8, 9.27], "O32": [1.02, 8.44, 3.44], "O33": [3.02, 8.89, 5.7], "O34": [4.25, 5.07, 4.02], "O35": [1.5, 7.3, 0.64], "O38": [6.78, 3.2, 9.19], "O39": [7.34, 8.7, 0.42], "O40": [5.35, 5.24, 7.38], "O41": [10.0, 2.84, 3.9], "O44": [4.56, 9.14, 8.68], "O46": [9.05, 0.13, 9.24], "O47": [8.95, 9.75, 6.27], "O48": [10.42, 10.96, 0.54], "O49": [10.33, 7.68, 0.53], "O50": [6.69, 7.73, 3.23], "O51": [7.6, 4.51, 3.84], "O55": [9.23, 4.29, 9.38], "O56": [1.55, 10.92, 2.09], "O59": [4.39, 12.12, 11.06], "O60": [2.78, 5.91, 6.31], "O62": [5.73, 8.1, 6.56], "Y64": [11.03, 0.83, 1.92], "Y73": [10.74, 9.33, 4.77], "Y74": [8.9, 3.9, 1.97], "Y76": [1.43, 9.43, 7.25], "Y79": [5.97, 5.74, 2.94], "Y82": [0.27, 3.01, 10.9], "Y83": [11.96, 9.52, 1.46], "Y84": [3.17, 3.9, 2.1], "Y86": [2.71, 0.57, 1.23], "Y87": [11.58, 11.79, 9.97], "Y88": [4.17, 7.07, 7.69], "Y90": [3.12, 4.25, 9.68], "Y95": [0.26, 5.79, 1.63], "Y96": [6.36, 8.35, 9.95], "Y97": [3.5, 10.42, 10.07], "Y101": [2.73, 6.93, 4.23], "Y105": [2.37, 10.52, 4.13], "O106": [1.04, 0.97, 11.27]}}, {"charge": "−2", "unpaired_electrons": 0, "lowest_of_the_charges_tried_at_fermi_levels": "above 1.98 eV", "formation_energy_in_hse06_ev": 4.11, "formation_energy_in_r2scan_ev": 1.94, "correction_included_in_hse06_ev": 0.16, "bonds_of_the_added_O": "Y at 2.23, Y at 2.23, Y at 2.27, Y at 2.47 Å", "unpaired_electrons_tried_in_either_method": [0], "starts": {"HSE06": 2, "r²SCAN": 18}, "largest_force_ev_per_angstrom": 0.011, "relaxed_positions_of_atoms_that_moved_over_0.15_angstrom": {"O2": [4.45, 6.4, 10.0], "O5": [1.29, 2.49, 1.77], "O6": [9.98, 6.01, 3.01], "O10": [2.12, 11.3, 8.4], "O11": [0.57, 10.54, 5.67], "O12": [2.0, 4.75, 11.34], "O14": [1.82, 5.08, 3.05], "O17": [5.62, 2.59, 5.57], "O18": [8.95, 8.97, 3.59], "O23": [10.5, 4.71, 0.52], "O25": [1.51, 9.8, 10.77], "O26": [9.84, 2.16, 0.7], "O29": [8.52, 6.72, 6.4], "O31": [-0.62, 1.82, 9.3], "O32": [1.01, 8.47, 3.47], "O33": [3.08, 8.87, 5.81], "O34": [4.49, 5.43, 4.34], "O37": [0.98, 0.77, 3.83], "O38": [6.73, 3.22, 9.24], "O39": [7.31, 8.67, 0.41], "O40": [5.16, 5.16, 7.65], "O44": [4.47, 9.23, 8.69], "O46": [9.04, 0.14, 9.23], "O48": [10.38, 10.91, 0.52], "O49": [10.32, 7.62, 0.49], "O55": [9.18, 4.26, 9.3], "O56": [1.56, 10.91, 2.07], "O57": [1.98, 7.5, 8.5], "O59": [4.4, 12.21, 11.08], "O60": [2.74, 5.92, 6.34], "O62": [5.83, 8.11, 6.73], "Y64": [11.06, 0.87, 1.98], "Y71": [4.94, 10.18, 6.66], "Y73": [10.73, 9.29, 4.78], "Y74": [8.95, 3.85, 1.93], "Y76": [1.43, 9.41, 7.29], "Y79": [6.04, 5.65, 2.98], "Y82": [0.39, 2.96, 10.94], "Y83": [11.93, 9.54, 1.48], "Y84": [3.12, 3.83, 1.58], "Y86": [2.68, 0.58, 1.26], "Y87": [11.55, 11.77, 9.98], "Y88": [4.13, 7.15, 7.68], "Y95": [0.29, 5.77, 1.59], "Y97": [3.45, 10.48, 10.11], "Y98": [6.05, 1.17, 1.26], "Y100": [0.92, 3.0, 4.15], "Y101": [2.81, 6.93, 4.23], "Y105": [2.32, 10.58, 4.14], "O106": [1.06, 0.85, 11.21]}}]}